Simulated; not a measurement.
{"formula": "CsPaCl6", "space_group": "F-43m", "property": "Bader charges", "method": {"name": "r²SCAN+rVV10, with Bader's analysis of the density", "program": "our DFT code", "known_error": "In our tests on over 100 crystals, our DFT code's and VASP's mean charges of an element differed by 0.01 e in the median, and by about 0.3 e at most, in perchlorates, where our DFT code's match a calculation with all the electrons."}, "notes": ["A Bader charge is not an oxidation state: in a salt it's usually smaller, and in an alloy it also counts how the atoms share the space.", "Our own script averages the atoms' charges, and gives any maximum of the density on a bond between two like atoms of a non-metal or metalloid to those atoms.", "The values leave out spin–orbit coupling.", "The remaining notes are on the crystal's structure and ground state.", "Few compounds of Pa have been made, so a missing competing phase is likelier than usual.", "Where empty 5f levels set the gap, that in r²SCAN+rVV10 can be far narrower than a hybrid functional's, and we haven't tested it against measurement.", "With spin–orbit coupling a gap in r²SCAN+rVV10 is usually too narrow, so it needn't be nearer the real one than the gap without."], "caution": "The crystal's structure or ground state is in some doubt; see the notes after the results.", "values": {"mean_charges_e": {"Cs": 0.89, "Pa": 2.66, "Cl": -0.59}, "mean_basin_volumes_Å3": {"Cs": 37.0, "Pa": 17.4, "Cl": 33.5}}, "structure": {"cell": {"a": 10.413}, "sites": [["Cs", "4a", 0, 0, 0], ["Pa", "4c", 0.25, 0.25, 0.25], ["Cl", "24g", 0.005, 0.25, 0.25]], "relaxed_in": "r²SCAN+rVV10", "starting_structure": "a calculated one, made by putting other elements into a structure from the Materials Project or the Crystallography Open Database and relaxing it with the learned potential PET-OMat"}, "ground_state": {"method": "r²SCAN+rVV10", "program": "our DFT code", "energy_above_hull_meV_per_atom": 36, "magnetic_order": "none"}, "notes_on_the_results": {"notes": ["The basins leave out 9% of the cell, where the density is under 0.001 electrons per bohr³.", "The remaining notes are on the crystal's structure and ground state.", "The crystal lies 36 meV per atom above another structure of this formula, one built by analogy with a form of CsTaCl₆, in space group C2/c."]}, "run_times": {"this_property": ["Our DFT code, r²SCAN+rVV10 single point with Bader charges (8 atoms, 5×5×5 k-mesh): 40 s on 4 vCPUs (Intel Xeon)."]}}